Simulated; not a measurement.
{"formula": "Ce2SbO2", "space_group": "I4/mmm", "property": "plasma frequency and Fermi velocity", "method": {"name": "r²SCAN", "program": "The DFT code and BoltzTraP2 26.3.1", "known_error": "In our tests on 28 metals, its plasma frequencies missed the measured ones by 13% in the median and were mostly too high, most of all in the magnets Fe and FeSn, at 1.7 and 2.6 times the measured."}, "notes": ["BoltzTraP2 interpolated the bands from 1530 irreducible k-points. The sums over the Fermi surface are at 300 K, without spin–orbit coupling, averaged over magnetic domains. The plasma frequency is Drude's, unscreened. All electrons are taken to have one mean free path λ, which isn't calculated. Correlations that make electrons heavier are left out.", "These are the figures of the magnetic order that is given, and can change much with that order.", "Where Ce's 4f states lie at the Fermi level, their correlation can make the real velocity and plasma frequency far lower.", "The remaining notes are on the crystal's structure and ground state.", "r²SCAN leaves the 4f electron of trivalent Ce at the Fermi level, which can make an insulator a metal. A partly filled 4f shell has several states in r²SCAN, and a calculation can end in one that is up to 0.1 eV per atom above the lowest.", "Without a U, r²SCAN can turn an insulating oxide or halide with moments into a metal.", "r²SCAN can give a metal moments that are too large, or that the real one lacks, and can choose the wrong order."], "caution": "The crystal's structure or ground state is in some doubt; see the notes after the results.", "values": {"plasma_frequency_eV": 2.52, "rms_fermi_velocity_1e5_m_per_s": 1.89, "resistivity_times_mean_free_path_1e-16_ohm_m2": 25.6, "lowest_plasma_frequency_eV": 0.89, "highest_plasma_frequency_eV": 3.02, "resistivity_times_mean_free_path_along_best_axis_1e-16_ohm_m2": 19.9, "resistivity_times_mean_free_path_along_worst_axis_1e-16_ohm_m2": 59.4, "spin_polarisation_of_current_percent": -60}, "structure": {"cell": {"a": 3.99, "c": 13.073}, "sites": [["Ce", "4e", 0, 0, 0.3431], ["Sb", "2a", 0, 0, 0], ["O", "4d", 0, 0.5, 0.25]], "relaxed_in": "r²SCAN", "starting_structure": "a calculated one from the Materials Project"}, "ground_state": {"method": "r²SCAN", "program": "dft", "energy_above_hull_meV_per_atom": 0, "magnetic_order": "ferromagnetic", "kind_of_order_is_decided_in_this_method": false}, "notes_on_the_results": {"notes": ["The plasma frequency is 3.02 eV in the ab plane and 0.89 along c, with a root mean square of 2.52.", "The resistivity times λ is 19.9 × 10⁻¹⁶ Ω m² in the ab plane and 59.4 along c, with a harmonic mean of 25.6.", "The mean plasma frequency is 1.12 eV for the majority spin and 2.26 eV for the minority spin, which add in squares. In these sums the two spins have 1.26 and 0.16 states per eV and atom, with root-mean-square velocities of 0.89 and 5.07 × 10⁵ m/s. With one relaxation time, the current's spin polarisation is 60%, in favour of the minority spin.", "The remaining notes are on the crystal's structure and ground state.", "The magnetic order is undecided, since an order that lay near or below parallel spins in rougher runs has no final run on this structure.", "A distortion to a lower symmetry strains the crystal by up to 1.5% and shifts atoms by up to 0.03 Å, which is averaged out in the structure that is given."]}, "run_times": {"this_property": ["r²SCAN single point with band energies, 6 runs (5 atoms, 960 k-points, spin-polarised): from 49 s (bands at 202 k-points) to 73 s (bands at 598 k-points) on 16 vCPUs (AMD EPYC), summing to 6.2 min.", "BoltzTraP2, band interpolation and Boltzmann transport, 3 runs (5 atoms, 8 bands): from 9 s (202 irreducible k-points) to 19 s (1,530 irreducible k-points) on 4 vCPUs (AMD EPYC), summing to 38 s.", "Together these used 1.7 vCPU-hours."]}}